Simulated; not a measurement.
{"formula": "CaH4As2O8", "space_group": "P-1", "property": "spin–orbit splittings at the band edges", "method": {"name": "r²SCAN with spin–orbit coupling", "program": "dft", "known_error": "In our tests on 11 semiconductors with no atom heavier than tellurium, r²SCAN's split-off energies were typically 5% under the measured ones (in Carrier and Wei, arXiv:cond-mat/0403409), while its gaps are usually too narrow, and its spin splittings have had only one test against measurement (Sakano et al., arXiv:1205.3005)."}, "notes": ["The bands, and so the gap, were made self-consistent with spin–orbit coupling, with no atom moved.", "The crystal has an inversion, which with time reversal keeps every level twofold, so no band's spins are split.", "Coordinates of k are in the reciprocal axes of the conventional cell.", "The remaining notes are on the crystal's structure and ground state.", "The gap in r²SCAN is typically 20 to 30% too narrow, by our tests."], "values": {"r²SCAN_gap_without_the_coupling_eV": 4.84, "r²SCAN_gap_with_the_coupling_eV": 4.84, "valence_top_at": "zone-boundary point k = (0, 0.5, −0.5)", "conduction_bottom_at": "Γ", "valence_spin_splitting_meV": 0, "valence_spin_splitting_coefficient_α_eV_Å": 0, "conduction_spin_splitting_meV": 0, "conduction_spin_splitting_coefficient_α_eV_Å": 0}, "structure": {"cell": {"a": 5.724, "b": 7.681, "c": 8.545, "alpha": 110.28, "beta": 109.77, "gamma": 92.68}, "sites": [["Ca", "2i", 0.1866, 0.8116, 0.4163], ["H", "1a", 0, 0, 0], ["H", "1h", 0.5, 0.5, 0.5], ["H", "2i", 0.1401, 0.6056, 0.7614], ["H", "2i", 0.2243, 0.4841, 0.0085], ["H", "2i", 0.4227, 0.1766, 0.0691], ["As", "2i", 0.1704, 0.2326, 0.3135], ["As", "2i", 0.4851, 0.239, 0.8427], ["O", "2i", 0.0251, 0.0924, 0.3759], ["O", "2i", 0.0327, 0.4331, 0.3284], ["O", "2i", 0.1607, 0.1361, 0.1012], ["O", "2i", 0.2201, 0.3248, 0.8131], ["O", "2i", 0.2616, 0.5987, 0.1206], ["O", "2i", 0.4237, 0.7908, 0.9539], ["O", "2i", 0.4714, 0.3325, 0.4564], ["O", "2i", 0.497, 0.9405, 0.3267]], "relaxed_in": "r²SCAN", "starting_structure": "a measured one from the Crystallography Open Database"}, "ground_state": {"method": "r²SCAN", "program": "dft", "energy_above_hull_meV_per_atom": 23, "magnetic_order": "none"}, "notes_on_the_results": {"notes": ["Without the coupling, neither edge is a threefold level that lies clear of the other bands, so no split-off energy is given."]}, "run_times": {"this_property": ["r²SCAN+SOC single point with band energies (30 atoms, 36 k-points, with a search for the band edges over many further k-points): 26 s on 16 vCPUs (AMD EPYC)."]}}